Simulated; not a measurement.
{"material": "anatase TiO₂ with 1 N for O and 1 F for O in 16 formula units, in the lowest arrangement found, stress-free", "wanted": "its permittivity, soft modes and gap, as a capacitor's dielectric", "series": ["anatase TiO₂ with n times 1 N for O and 1 F for O, in the lowest arrangement found, stress-free: the share changes", "anatase TiO₂ with 1 N for O in 16 formula units, made neutral, in the lowest arrangement found, stress-free: what makes it neutral changes"], "method": "Plane-wave PAW DFT in VASP 6.6.1 (a patched build, r10), at 0 K and without spin, in a neutral periodic cell, Ti₁₆O₃₀NF. It has a cutoff of 600 eV, mostly the GW potentials, a correction for Pulay stress, and 4 k-points, moved a quarter of a step off Γ. The learned potential PET-MAD relaxed all 17 distinct arrangements of the added and missing atoms. It then searched for distortions from 191 shaken starts, and PBEsol relaxed its lowest 3 minima and went on from the lowest. The arrangements had two searches, of which the second and longer favoured symmetric ones, and replaced the first only if PBEsol put it 3 meV per formula unit lower. Each functional relaxed the atoms and the lattice itself, and went on downhill wherever a vibration at Γ was unstable, alone or with a strain, whose stiffness was taken from the learned potential. So only distortions with this cell's period were tried. Force constants are by central differences: along all 141 directions in PBEsol, and along the soft and polar ones (22 in r²SCAN+rVV10 and 24 in the LDA) in the others, with PBEsol's between the rest. Optical permittivities and Born charges are by perturbation theory, which VASP doesn't have for meta-GGAs. So each permittivity that is labelled r²SCAN+rVV10 has that functional's structure and forces, but PBEsol's optical part and Born charges on that structure. For fields of 1 MV/cm, the atoms are relaxed at fixed strain under the field's forces on their zero-field Born charges, with the symmetry that the field leaves. Gaps are on a finer mesh through Γ. A hybrid's is for the r²SCAN+rVV10 structure, as PBEsol's gap there plus the hybrid's change from it on a coarse mesh. The dielectric-dependent hybrid is PBE0 with its share of exact exchange set to 1 over PBEsol's mean optical permittivity there.", "definitions": "Permittivities are relative and at fixed strain, for one domain with classical ions at 0 K, and have no part from moving walls, hopping defects or carriers. a, b and c are the conventional axes of the ideal anatase structure, as this cell deforms them. Where it shears them, values along a, b and c are along the three perpendicular directions that lie nearest to them. A mean is a third of the trace. A numerical range is for every force constant being 0.1 eV/Å² stiffer or softer, and a permittivity is given as over a value where a direction that carries a dipole is too flat to resolve. The permittivity between two fields is the change in electric displacement over the change in field, each applied to the relaxed cell. An axis's soft mode is the lowest transverse vibration that gives at least a tenth of the ions' permittivity along it, or else the one that gives most. Where several give about a tenth, a slight change in the forces can change which that is. A negative frequency is an imaginary one. A polar distortion is one that allows a polarisation which the ions on their ideal sites wouldn't, and may be only a dopant's off-centring. Shifts are from the nearest ideal sites, less the anions' mean shift. Their polarisation has no part from the electrons, and includes that of the atoms that move around a dopant or vacancy, which isn't ferroelectricity. Space groups hold within 0.012 Å, and coordinations are Hoppe's effective ones. A cell's framework is the bonds of the cations on Ti's sites, up to 1.3 times each one's mean length. The cell counts as its phase while it keeps most of the ideal framework's bonds, gains few others, and keeps roughly its shape, so it may be tilted, distorted, or rebuilt around a dopant.", "known_errors": ["Against measurements, where the first method is judged by marks that were set beforehand. In these checks alone, a cell with any polar distortion counts as having a 1/ε of 0, since none of the measured crystals is ferroelectric.", "1/ε of rutile, anatase, SnO₂ and GeO₂ at room temperature, in r²SCAN+rVV10, PBEsol and the LDA: 7 values are off by a mean 27%, 31% and 21%, or with signs −23%, −31% and −19% (mark 20%). That misses.", "1/ε of rutile, titanates and BaZrO₃ under 50 K, in r²SCAN+rVV10, PBEsol and the LDA: 6 values are off by a mean 32%, 49% and 31%, or with signs −27%, −49% and −2.7% (mark 20%). That misses.", "1/ε between undoped oxides or their axes, in r²SCAN+rVV10, PBEsol and the LDA: 20 changes are off by 23%, 24% and 26% of their mean size (mark 50%); the sign is right in 20, 20 and 20 of 20 (mark 80%). That passes. Scored again afterwards, with each polar cell's own permittivity: 20 changes are off by 24%, 26% and 26% of their mean size; the sign is right in 20, 19 and 20 of 20.", "1/ε with doping or alloying, in rutile, perovskites and MgO, where Al in rutile has only a sign, in r²SCAN+rVV10, PBEsol and the LDA: 7 changes are off by 132%, 122% and 136% of their mean size (mark 50%); the sign is right in 8, 5 and 7 of 10 (mark 80%). That misses. Scored again afterwards, with each polar cell's own permittivity: 7 changes are off by 62%, 72% and 63% of their mean size; the sign is right in 8, 6 and 7 of 10.", "SrTiO₃'s permittivity between ±1 MV/cm at room temperature, from a fit that is probably extrapolated, and which of two directions in rutile a field lowers more, in r²SCAN+rVV10, PBEsol and the LDA: 1 value is off by 39%, 54% and 17%, or with signs 39%, 54% and 17% (mark 30%); the sign is right in 1, 1 and 1 of 1 (mark 100%). That misses.", "Undoped oxides' soft modes at room temperature, in r²SCAN+rVV10, PBEsol and the LDA: 11 values are off by a mean 17%, 27% and 15%, or with signs −14%, −27% and −9% (mark 15%). That misses.", "Undoped oxides' lattice constants at room temperature, in r²SCAN+rVV10, PBEsol and the LDA: 12 values are off by a mean 0.2%, 0.3% and 1.2%, or with signs −0.2%, −0.3% and −1.2% (mark 0.5%). That passes.", "Undoped oxides' optical permittivity, which for the first method is PBEsol's on its structure, in r²SCAN+rVV10, PBEsol and the LDA: 7 values are off by a mean 15%, 16% and 15%, or with signs 15%, 16% and 15% (mark 10%). That misses.", "Undoped oxides' gaps, mostly optical ones, in HSE06, the dielectric-dependent hybrid, r²SCAN+rVV10, PBEsol and the LDA: 18 values are off by a mean 8%, 6%, 29%, 42% and 40%, or with signs −2.6%, 3.0%, −29%, −42% and −40% (mark 10%); 11 changes are off by 38%, 20%, 38%, 48% and 43% of their mean size (mark 50%); the sign is right in 10, 11, 10, 9 and 10 of 11 (mark 80%). That passes.", "A ferroelectric cell's permittivity is that of one frozen domain. So a dopant or strain that makes it more polar can lower it here, and yet raise it at room temperature, by bringing the Curie point nearer. No such permittivity has a check against measurements.", "A finer k-mesh moved a soft mode's force constant by up to 0.1 eV/Å² in rutile, anatase and SrTiO₃, which is about 3% of a permittivity of 100, and 30% of one of 1,000. Equivalent axes can differ by as much. Four cases were repeated whole on finer meshes, which moved their gaps by under 1%.", "In the first 63 repeats in Quantum ESPRESSO, with other potentials, PBEsol's 1/ε differed by a median 3%. Soft crystals differed more: KTaO₃'s permittivity was about 330 here and 2,500 there, and BaO's 109 and 75.", "A doped cell is one arrangement, and not an average over them. So the arrangement, and the cell's shape, can decide the sign of a change, and of a trend with the share.", "The learned potential slightly favours polar forms. Of the first 135 cells that were searched again from another seed, two ended lower, by 1 and 4 meV per formula unit. "], "static_permittivity_along_a_b_c": {"r²SCAN+rVV10": [57.6, 54.4, 27.1], "PBEsol": [63.9, 59.3, 28.7], "LDA": [52.4, 49.9, 26.7]}, "mean_static_permittivity": {"r²SCAN+rVV10": 46.3, "PBEsol": 50.7, "LDA": 43.0}, "optical_permittivity_along_a_b_c": {"PBEsol on the r²SCAN+rVV10 structure": [6.79, 6.82, 6.3], "PBEsol": [6.78, 6.81, 6.29], "LDA": [6.83, 6.85, 6.3]}, "along a (the most polarisable axis in PBEsol)": {"static_permittivity's_numerical_range": {"r²SCAN+rVV10": [56.7, 58.5], "PBEsol": [62.8, 65.2], "LDA": [51.6, 53.1]}, "permittivity_between_fields_of_±1_MV_per_cm": {"r²SCAN+rVV10": 57.1, "PBEsol": 62.8, "LDA": 52.1}, "polarisation_gained_in_each_field_uC_per_cm2": {"r²SCAN+rVV10": [4.97, 4.97], "PBEsol": [5.48, 5.48], "LDA": [4.52, 4.52]}, "energy_stored_in_each_field_J_per_cm3": {"r²SCAN+rVV10": [2.48, 2.48], "PBEsol": [2.72, 2.72], "LDA": [2.25, 2.25]}}, "soft_mode_along_a_b_c_per_cm": {"r²SCAN+rVV10": [248, 250, 333], "PBEsol": [166, 237, 321], "LDA": [175, 248, 340]}, "its_share_of_the_ions'_permittivity": {"r²SCAN+rVV10": [0.48, 0.59, 0.48], "PBEsol": [0.12, 0.62, 0.63], "LDA": [0.12, 0.45, 0.48]}, "the_cell's_lowest_and_highest_optical_vibration_per_cm": {"PBEsol": [69, 957]}, "gap_eV": {"r²SCAN+rVV10": 2.18, "PBEsol": 1.82, "LDA": 1.78, "HSE06": 3.19, "dielectric-dependent hybrid": 3.09}, "dielectric-dependent_hybrid's_share_of_exact_exchange": 0.151, "space_group": {"r²SCAN+rVV10": "Pmm2, whose arrangement is itself polar", "PBEsol": "Pmm2, whose arrangement is itself polar", "LDA": "Pmm2, whose arrangement is itself polar"}, "a_b_c_A": {"r²SCAN+rVV10": [3.792, 3.775, 9.53], "PBEsol": [3.788, 3.77, 9.55], "LDA": [3.759, 3.743, 9.459]}, "angles_deg": {"r²SCAN+rVV10": [90.0, 90.0, 90.0], "PBEsol": [90.0, 90.0, 90.0], "LDA": [90.0, 90.0, 90.0]}, "volume_per_formula_unit_A3": {"r²SCAN+rVV10": 34.11, "PBEsol": 34.1, "LDA": 33.27}, "mean_polar_shift_of_Ti_along_a_b_c_A": {"r²SCAN+rVV10": [0.0, 0.0, -0.01], "PBEsol": [0.0, 0.0, -0.01], "LDA": [0.0, 0.0, -0.009]}, "polarisation_of_the_ions'_shifts_by_formal_charges_uC_per_cm2": {"r²SCAN+rVV10": 1.8, "PBEsol": 1.9, "LDA": 1.8}, "what_explains_them_in_r²SCAN+rVV10": {"by_element": {"Ti": {"mean_bond_A": 1.946, "shortest_bond_A": 1.82, "coordination": 5.9, "largest_shift_A": 0.13, "mean_PBEsol_born_charge_along_a_b_c_e": [6.34, 6.48, 5.67]}, "O": {"largest_shift_A": 0.06, "mean_PBEsol_born_charge_along_a_b_c_e": [-3.08, -3.4, -2.86]}, "F": {"largest_shift_A": 0.05, "mean_PBEsol_born_charge_along_a_b_c_e": [-3.31, -0.8, -1.45]}, "N": {"largest_shift_A": 0.01, "mean_PBEsol_born_charge_along_a_b_c_e": [-5.78, -0.97, -3.54]}}, "framework's_bonds": {"ideal": 96, "lost": 0, "new": 0}, "valence_edge": {"over_the_mean_potential_at_the_oxygen_cores_eV": 122.67, "elements'_shares": {"O": 0.62, "N": 0.29, "Ti": 0.09}}, "conduction_edge": {"over_the_mean_potential_at_the_oxygen_cores_eV": 124.85, "elements'_shares": {"Ti": 0.98}}}, "changes": {"from": "anatase TiO₂, stress-free", "1000 over the mean static permittivity": {"r²SCAN+rVV10": 0.6, "PBEsol": 0.4, "LDA": 0.9, "methods_agree_on_the_sign": "too close to tell"}, "the permittivity between fields of ±1 MV/cm along the most polarisable axis": {"r²SCAN+rVV10": -0.2, "PBEsol": 0.2, "LDA": -1.0, "methods_agree_on_the_sign": "too close to tell"}, "the gap, in eV": {"r²SCAN+rVV10": -0.37, "PBEsol": -0.32, "LDA": -0.33, "HSE06": -0.5, "dielectric-dependent hybrid": -0.41, "methods_agree_on_the_sign": "yes"}}, "r²SCAN+rVV10_structure": {"cell_A": [[7.584, 0.0, 0.0], [0.0, 7.55, 0.0], [0.0, 0.0, 9.53]], "fractional_positions": {"Ti": "0.9842 0.0000 0.0012; 0.2500 0.2549 0.4966; 0.9993 0.2498 0.2500; 0.2500 0.0000 0.7371; 0.9997 0.5000 0.0001; 0.2500 0.7451 0.4966; 0.9993 0.7502 0.2500; 0.2500 0.5000 0.7523; 0.5158 0.0000 0.0012; 0.7500 0.2486 0.4999; 0.5007 0.2498 0.2500; 0.7500 0.0000 0.7539; 0.5003 0.5000 0.0001; 0.7500 0.7514 0.4999; 0.5007 0.7502 0.2500; 0.7500 0.5000 0.7496", "O": "0.9996 0.0000 0.2104; 0.2500 0.2514 0.7068; 0.0002 0.2503 0.4582; 0.2500 0.0000 0.5406; 0.0066 0.2505 0.0426; 0.2500 0.2519 0.2921; 0.0069 0.0000 0.7945; 0.9980 0.5000 0.2083; 0.2500 0.7486 0.7068; 0.0002 0.7497 0.4582; 0.2500 0.5000 0.9566; 0.2500 0.5000 0.5400; 0.0066 0.7495 0.0426; 0.2500 0.7481 0.2921; 0.9996 0.5000 0.7919; 0.5004 0.0000 0.2104; 0.7500 0.2493 0.7077; 0.4998 0.2503 0.4582; 0.7500 0.0000 0.5396; 0.4934 0.2505 0.0426; 0.7500 0.2504 0.2915; 0.4931 0.0000 0.7945; 0.5020 0.5000 0.2083; 0.7500 0.7507 0.7077; 0.4998 0.7497 0.4582; 0.7500 0.5000 0.9589; 0.7500 0.5000 0.5425; 0.4934 0.7495 0.0426; 0.7500 0.7496 0.2915; 0.5004 0.5000 0.7919", "F": "0.2500 0.0000 0.9634", "N": "0.7500 0.0000 0.9598"}}, "run_times": ["a search with the learned potential PET-MAD (48 atoms): 149 s on 16 vCPUs (Intel Xeon).", "a search with the learned potential PET-MAD (48 atoms): 248 s on 32 vCPUs (AMD EPYC).", "PBEsol relaxation in VASP, 4 runs (48 atoms): 169 to 501 s each on 32 vCPUs (AMD EPYC, Intel Xeon).", "PBEsol forces on displaced atoms in VASP, 4 runs (48 atoms): 1,187 to 2,585 s each on 32 vCPUs (AMD EPYC, Intel Xeon).", "r²SCAN+rVV10 relaxation in VASP (48 atoms): 1,721 s on 32 vCPUs (AMD EPYC).", "PBEsol permittivity and Born charges by perturbation theory in VASP, 2 runs (48 atoms): 1,615 to 2,543 s each on 32 vCPUs (AMD EPYC, Intel Xeon).", "r²SCAN+rVV10 forces on displaced atoms in VASP, 3 runs (48 atoms): 1,108 to 1,439 s each on 32 vCPUs (AMD EPYC, Intel Xeon).", "r²SCAN+rVV10 relaxation under constant forces in VASP (48 atoms): 1,179 s on 32 vCPUs (AMD EPYC).", "r²SCAN+rVV10 levels on a fine mesh in VASP (48 atoms): 1,113 s on 32 vCPUs (Intel Xeon).", "PBEsol relaxation under constant forces in VASP (48 atoms): 196 s on 32 vCPUs (Intel Xeon).", "PBEsol levels on a fine mesh in VASP, 2 runs (48 atoms): 631 to 694 s each on 32 vCPUs (Intel Xeon).", "LDA relaxation in VASP (48 atoms): 551 s on 32 vCPUs (AMD EPYC).", "LDA forces on displaced atoms in VASP, 2 runs (48 atoms): 236 to 1,013 s each on 32 vCPUs (Intel Xeon).", "LDA permittivity and Born charges by perturbation theory in VASP (48 atoms): 1,645 s on 32 vCPUs (Intel Xeon).", "LDA relaxation under constant forces in VASP (48 atoms): 268 s on 32 vCPUs (AMD EPYC).", "LDA levels on a fine mesh in VASP (48 atoms): 1,154 s on 32 vCPUs (AMD EPYC).", "HSE06 single point in VASP (48 atoms): 1,548 s on 32 vCPUs (AMD EPYC).", "dielectric-dependent hybrid single point in VASP (48 atoms): 1,100 s on 32 vCPUs (AMD EPYC)."]}